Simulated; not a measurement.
{"formula": "YCuAg", "space_group": "P2_1/c", "property": "optical response and colour of a metal", "method": {"name": "r²SCAN", "program": "dft", "known_error": "In our tests on 21 metals, its reflectance near 633 nm missed the measured one by 4 percentage points in the median, but by 19 to 28 in copper, TiN and AuAl₂, and in an earlier test by 38 in VN."}, "notes": ["The spectrum is that of independent particles, without local fields or spin–orbit coupling. The free electrons' damping isn't calculated, but taken as 0.1 eV. The transitions between bands are smeared by 0.1 eV, and their lifetimes, which would smooth peaks and dips, are left out.", "A reflectance is a flat surface's at normal incidence, and the colour is that of its mirror reflection in daylight. They and ε are means over polarisations. The film is free-standing and has that mean ε, and the sunlight is AM1.5G. The sphere is far smaller than the wavelength, and a value for a range is a mean over photon energy.", "r²SCAN puts the filled d bands of Cu and Ag too high, so any transitions from them begin too low, in a true metal by some tenths of an eV.", "The lowest plasmon is taken as the first energy at which ε₁ rises through zero with an ε₂ under 2, or under 5 if that zero is sharp. The strongest peak of energy loss can lie far higher. Over 8 eV ε₁ often grazes zero, so the plasmon can be many eV wide, and another zero could have counted. Its energy hasn't been tested against measurement."], "caution": "The crystal's structure or ground state is in some doubt; see the notes after the results.", "values": {"unscreened_plasma_energy_of_free_electrons_eV": 3.13, "least_unscreened_plasma_energy_over_polarisations_eV": 2.95, "polarisation_of_plasmon_and_onset": "none, as they are those of the mean ε", "lowest_plasmon_eV": 10.91, "interband_onset_eV": null, "reflectance_percent": {"450 nm": 48, "550 nm": 59, "633 nm": 65, "650 nm": 66}, "permittivity_at_633_nm": {"ε1": -9.3, "ε2": 14}, "interband_ε2": {"0.5 eV": 82, "0.75 eV": 59, "1 eV": 43, "1.25 eV": 32, "1.5 eV": 23, "2 eV": 13, "3 eV": 7.5, "5 eV": 4.8}, "plasmonic_quality_−ε1/ε2_at_633_nm": 0.68, "colour_CIELAB": {"L*": 81, "a*": 0, "b*": 11, "C*": 11}, "sunlight_absorbed_by_an_opaque_piece_percent": 36, "daylight_through_a_10_nm_film_percent": 35, "width_of_hyperbolic_range_eV": 0.0, "absorption_of_a_small_sphere_in_water_um2_per_um3": {"400 to 700 nm": 27, "700 to 1350 nm": 4.7}, "mean_interband_ε2_from_800_to_2500_nm": 45}, "structure": {"cell": {"a": 6.232, "b": 5.343, "c": 7.591, "beta": 111.05}, "sites": [["Y", "4e", 0.1934, 0.1188, 0.3747], ["Cu", "4e", 0.1694, 0.6223, 0.5181], ["Ag", "4e", 0.4134, 0.5953, 0.296]], "relaxed_in": "r²SCAN", "starting_structure": "a calculated one from the Alexandria database"}, "ground_state": {"method": "r²SCAN", "program": "dft", "energy_above_hull_meV_per_atom": 19, "magnetic_order": "none"}, "notes_on_the_results": {"notes": ["The free electrons' plasma energy is 3.13 eV (3.3 nearly perpendicular to the ab plane, 3.1 at 3° from a and 3.0 along b). The mean ε₁ first rises through zero at 5.30 eV, but with an ε₂ of 4.9 that is too damped to count as a plasmon. With such a loss a zero counts only if its width is under a fifth of its energy, and this one's width is more than that energy. The lowest zero that is sharp, or has little loss, is the plasmon at 10.91 eV.", "Up to 8 eV, the mean ε₂ of the transitions between bands has a local peak of 5.5 at 6.2 eV. It is already over 1 at 0.3 eV, the lowest energy that is looked at, so no onset is given. A clear window, in which it stays under 1 just above the plasmon, is looked for only where the plasmon lies under 5 eV.", "At 633 nm, by axis, ε is −13 + 11i at 11° from c, −8.3 + 18i along b and −6.7 + 11i at 10° from a. Depending on the polarisation, the reflectance runs from 60 to 72%, a contrast of 13 points by the unrounded values.", "Between 0.5 and 5 eV, a small sphere of it in water absorbs with its most prominent peak at 4.55 eV, where its cross-section for each volume is 87 μm² per μm³ and ε is −2.6 + 4.7i for the polarisation that absorbs most. The sphere's plasmon needs ε₁ near −3.5 and a small ε₂.", "From 4.68 eV to 6.17 eV, ε₁ is negative for one polarisation and positive for another, and that is the widest of several such stretches. But to count as hyperbolic it has to be larger in size than ε₂ in both, and no such range is 0.05 eV wide. Within that stretch it comes nearest at 5.12 eV, where ε is −1.2 + 4.8i along b and 1.3 + 4.4i at 37° from a.", "The remaining notes are on the crystal's structure and ground state.", "Another structure of this formula, one built by analogy with a form of NdCuAg, in space group C2/m, lies 13 meV per atom below the crystal."]}, "run_times": {"this_property": ["r²SCAN single point with independent-particle optics (12 atoms, 240 k-points, 120-point k-mesh for the optics, 189 bands, k·p interpolation between the k-points): 65 s on 16 vCPUs (Intel Xeon)."]}}